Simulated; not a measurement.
{"formula": "K2Er4Cu4S9", "space_group": "C2/m", "property": "band gap", "method": {"name": "HSE06, without phonons or spin–orbit coupling", "program": "our DFT code", "known_error": "In our tests on 80 compounds of Cu or Ag, HSE06 missed the measured gap by 0.35 eV on average, and was usually too narrow."}, "notes": ["Real 4f levels can lie within the gap, and absorb light below it.", "Coordinates of k are in the reciprocal axes of the conventional cell.", "The remaining notes are on the crystal's structure and ground state.", "Er is calculated as trivalent, with its 4f electrons held in the core, so their moment and levels are left out. Its PAW file is pslibrary's, regenerated with an added f projector that was set by agreement with VASP."], "structure": {"cell": {"a": 13.617, "b": 3.907, "c": 15.732, "beta": 109.61}, "sites": [["K", "4i", 0.0288, 0, 0.7692], ["Er", "4i", 0.2339, 0, 0.6048], ["Er", "4i", 0.3454, 0, 0.9457], ["Cu", "4i", 0.2465, 0, 0.2289], ["Cu", "4i", 0.4313, 0, 0.5393], ["S", "2a", 0, 0, 0], ["S", "4i", 0.1381, 0, 0.425], ["S", "4i", 0.2992, 0, 0.1025], ["S", "4i", 0.3492, 0, 0.7784], ["S", "4i", 0.3899, 0, 0.3733]], "relaxed_in": "r²SCAN", "starting_structure": "a calculated one from the Open Quantum Materials Database"}, "values": {"band_gap_eV": 1.86, "gap_type": "indirect", "valence_top_at": "Γ", "conduction_bottom_at": "zone-boundary point k = (1, 0, 0)", "least_direct_gap_eV": 2.07, "least_direct_gap_at": "zone-boundary point k = (1, 0, 0)"}, "ground_state": {"method": "r²SCAN", "program": "our DFT code", "energy_above_hull_meV_per_atom": 0, "band_gap_eV": 1.11, "magnetic_order_without_4f_moments": "none"}, "run_times": {"this_property": ["Our DFT code, HSE06 single point with band energies (19 atoms, 48 k-points, bands at 3 k-points): 1.8 h on 32 vCPUs (Intel Xeon)."]}}